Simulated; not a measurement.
{"formula": "SiO2", "space_group": "C2/c", "property": "Seebeck coefficient against doping and temperature", "of": {"carriers": "electrons"}, "method": {"name": "Boltzmann equation at a constant relaxation time, on HSE06's bands with spin–orbit coupling, as our own script fitted them to its levels and r²SCAN's", "program": "The DFT code and BoltzTraP2 26.3.1"}, "notes": ["BoltzTraP2 interpolated the bands from 160 k-points that symmetry leaves distinct, and misses further points near the edges by about 3 meV.", "Each mass is that of one parabolic band with as many electrons and the same conductivity or Seebeck coefficient.", "The values without an axis are for grains of all orientations side by side. In so low a symmetry the axes are the conductivity's principal ones, which are found anew at each doping and temperature.", "While one sign of carrier conducts, the coefficient depends on how the relaxation time changes with energy, and not on its length. The second set of values has scattering in proportion to the density of states, which in doped crystals missed measurements by more, nearly always falling short, and sometimes had the wrong sign.", "The highest power factor is sought among the dopings of 10¹⁷ to 10²¹ per cm³ that give the coefficient the carriers' own sign, and leave the Fermi level within 0.5 eV of the gap.", "Doping only moves the Fermi level in the static crystal's bands, which is crude at 10²¹ per cm³. Phonon drag and polarons are left out, and whether the crystal can be so doped or so heated isn't calculated.", "The remaining notes are on the crystal's structure and ground state.", "The gap in r²SCAN is typically 20 to 30% too narrow, by our tests."], "caution": "Some of these results are doubtful; see the notes after them.", "structure": {"cell": {"a": 13.786, "b": 4.867, "c": 8.708, "beta": 128.84}, "sites": [["Si", "4e", 0, 0.0317, 0.25], ["Si", "8f", 0.1666, 0.2518, 0.1533], ["O", "8f", 0.0638, 0.2249, 0.1853], ["O", "8f", 0.1059, 0.1607, 0.9315], ["O", "8f", 0.2121, 0.4331, 0.6867]], "relaxed_in": "r²SCAN", "starting_structure": "a measured one from the Crystallography Open Database"}, "values": {"net_doping_per_cm3": [1e+18, 1e+19, 1e+20, 1e+21], "seebeck_coefficient_microvolt_per_K": {"300 K": [-403, -212, -69, null], "600 K": [-493, -298, -124, null], "900 K": [-546, -350, -165, null]}, "seebeck_coefficient_with_scattering_by_density_of_states_microvolt_per_K": {"300 K": [-354, -170, -46, null], "600 K": [-446, -252, -90, null], "900 K": [-499, -303, -125, null]}, "seebeck_coefficient_by_axis_microvolt_per_K": {"best conducting": {"300 K": [-404, -213, -69, null], "600 K": [-494, -298, -124, null], "900 K": [-547, -350, -165, null]}, "second": {"300 K": [-402, -212, -69, null], "600 K": [-494, -298, -124, null], "900 K": [-547, -350, -166, null]}, "third": {"300 K": [-403, -212, -68, null], "600 K": [-493, -297, -123, null], "900 K": [-546, -349, -165, null]}}, "conductivity_over_relaxation_time_1e18_per_ohm_m_s": {"300 K": [0.056, 0.56, 5.5, null], "600 K": [0.055, 0.55, 5.4, null], "900 K": [0.054, 0.54, 5.3, null]}, "conductivity_over_relaxation_time_by_axis_1e18_per_ohm_m_s": {"best conducting": {"300 K": [0.057, 0.56, 5.6, null], "600 K": [0.056, 0.56, 5.5, null], "900 K": [0.055, 0.55, 5.4, null]}, "second": {"300 K": [0.056, 0.56, 5.4, null], "600 K": [0.055, 0.55, 5.4, null], "900 K": [0.054, 0.54, 5.3, null]}, "third": {"300 K": [0.056, 0.56, 5.4, null], "600 K": [0.055, 0.54, 5.3, null], "900 K": [0.054, 0.53, 5.2, null]}}, "fermi_level_above_the_conduction_band_bottom_eV": {"300 K": [-0.06, 0.01, 0.15, null], "600 K": [-0.17, -0.04, 0.14, null], "900 K": [-0.3, -0.11, 0.11, null]}, "conductivity_mass_in_electron_masses": {"300 K": [0.5, 0.5, 0.52, null], "600 K": [0.51, 0.51, 0.52, null], "900 K": [0.52, 0.52, 0.53, null]}, "seebeck_mass_in_electron_masses": {"300 K": [0.49, 0.5, 0.51, null], "600 K": [0.5, 0.5, 0.5, null], "900 K": [0.5, 0.5, 0.51, null]}, "highest_power_factor_over_relaxation_time_1e10_W_per_m_K2_s": {"300 K": 2.9, "600 K": 8.3, "900 K": 15}, "doping_at_that_power_factor_per_cm3": {"300 K": 3e+19, "600 K": 9e+19, "900 K": 2e+20}, "seebeck_coefficient_at_that_power_factor_microvolt_per_K": {"300 K": -130, "600 K": -131, "900 K": -134}, "gap_of_these_bands_eV": 7.77}, "ground_state": {"method": "r²SCAN", "program": "dft", "energy_above_hull_meV_per_atom": 0, "magnetic_order": "none"}, "notes_on_the_results": {"notes": ["The bands are r²SCAN's, corrected by a fit to HSE06's own levels at 41 k-points. Near the edges the fit misses a point that is left out of it by about 1 meV, on average.", "The bands have a gap of 7.77 eV, against a gap of 6.60 eV in r²SCAN with spin–orbit coupling.", "Within 0.3 eV of their bottom, the conduction bands have minima at Γ (one valley).", "A null Seebeck coefficient at one doping is where the Fermi level would lie over 0.5 eV beyond the gap, which wasn't calculated."], "on_the_method": {"known_error": "In our only tests with gaps over 1 eV in r²SCAN, on three oxides and TiCoSb, whose gaps reach 2.2 eV, it fell short of all 14 measured coefficients, typically by a third."}}, "run_times": {"this_property": ["r²SCAN+SOC single point with band energies, 4 runs (18 atoms, 45 k-points): from 10 s (bands at 14 k-points) to 39 s (bands at 57 k-points) on 16 vCPUs, summing to 96 s.", "Gaussian-process model of a hybrid's correction to the bands, 3 runs: 2 s each on 4 vCPUs (Intel Xeon), summing to 6 s.", "HSE06+SOC single point with band energies, 2 runs (18 atoms, 24 k-points, light settings): 1.7 min (bands at 12 k-points) and 1.9 min (bands at 18 k-points) on 16 vCPUs (AMD EPYC).", "BoltzTraP2, band interpolation and Boltzmann transport (18 atoms, 10 bands, 160 irreducible k-points): 6 s on 4 vCPUs (AMD EPYC).", "BoltzTraP2, band interpolation and search for valleys (18 atoms, 10 bands, 160 irreducible k-points): 4 s on 4 vCPUs (AMD EPYC).", "Together these used 83 vCPU-minutes."]}}